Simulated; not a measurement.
{"formula": "Sc2CuZn2", "space_group": "C2/m", "property": "electric field gradients and quadrupole couplings", "method": {"name": "r²SCAN", "program": "dft", "known_error": "In our tests on 74 crystals, 83 quadrupole couplings of various elements lay typically 10% from the measured ones, and within 25% four times in five, though small ones can be far off."}, "notes": ["The gradients are for atoms at rest. Vzz is the tensor's principal value of largest size. A coupling is the size of eQVzz/h, for the isotope's tabulated quadrupole moment Q (Stone, IAEA, INDC(NDS)-0833, 2021). A site's number counts its element's sites in the structure's order."], "caution": "Some of these results are doubtful; see the notes after them.", "values": {"sites": {"Sc1": {"Vzz_1e21_V_per_m2": 1.49, "asymmetry": 0.34, "isotope": "45Sc", "quadrupole_coupling_size_MHz": 7.91, "highest_NQR_line_MHz": 1.67}, "Sc2": {"Vzz_1e21_V_per_m2": -1.13, "asymmetry": 0.41, "isotope": "45Sc", "quadrupole_coupling_size_MHz": 5.99, "highest_NQR_line_MHz": 1.26}, "Cu": {"Vzz_1e21_V_per_m2": 3.1, "asymmetry": 0.9, "Vzz_axis": "along b", "isotope": "63Cu", "quadrupole_coupling_size_MHz": 16.5, "highest_NQR_line_MHz": 9.31}, "Zn1": {"Vzz_1e21_V_per_m2": -4.46, "asymmetry": 0.06, "isotope": "67Zn", "quadrupole_coupling_size_MHz": 13.1, "highest_NQR_line_MHz": 3.94}, "Zn2": {"Vzz_1e21_V_per_m2": 6.36, "asymmetry": 0.27, "isotope": "67Zn", "quadrupole_coupling_size_MHz": 18.8, "highest_NQR_line_MHz": 5.55}}}, "structure": {"cell": {"a": 10.148, "b": 3.469, "c": 10.68, "beta": 111.29}, "sites": [["Sc", "4i", 0.0185, 0, 0.1749], ["Sc", "4i", 0.1939, 0, 0.6114], ["Cu", "4i", 0.309, 0, 0.1915], ["Zn", "4i", 0.335, 0, 0.96], ["Zn", "4i", 0.4669, 0, 0.6059]], "relaxed_in": "r²SCAN", "starting_structure": "a calculated one from the Alexandria database"}, "ground_state": {"method": "r²SCAN", "program": "dft", "energy_above_hull_meV_per_atom": 76, "magnetic_order": "none"}, "notes_on_the_results": {"notes": ["By Löwdin's projections, Cu's d orbitals hold 9.72 electrons, and dxy + dx²−y² − (dxz + dyz)/2 − dz² is −0.02, with z along the axis of Vzz. These counts move charge from anions to cations, so they compare only between sites with like neighbours, and to about 0.03 electron. A positive imbalance makes Vzz more positive, but uneven p orbitals, which aren't counted, often outweigh it.", "At Sc1, Sc2, Zn1 and Zn2, a coarser mesh of k-points may change the gradient by up to a quarter, or by 0.04 × 10²¹ V/m² where it is small.", "Where the asymmetry is near 1, Vzz's sign and axis say little."]}, "run_times": {"this_property": ["r²SCAN single point with electric field gradients, 2 runs (10 atoms): 25 s (1,080 k-points) and 49 s (2,304 k-points) on 16 vCPUs (AMD EPYC).", "r²SCAN single point (10 atoms, 540 k-points): 20 s on 16 vCPUs (AMD EPYC).", "Together these used 25 vCPU-minutes."]}}